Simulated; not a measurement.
{"material": "amorphous Sb₄₆Te₅₄", "family": "infrared chalcogenide glasses", "design": {"base": "Te", "second": "Sb", "second_percent": 46, "third": null, "third_percent": 0, "fourth": null, "fourth_percent": 0}, "nominal_atomic_percent": {"Sb": 46.0, "Te": 54.0}, "method": "One cell of this glass, which learned potentials quenched from the melt and DFT then relaxed. One cell's values scatter about the glass's. The melts were cooled under a load, which was chosen to bring six trial glasses near their measured densities. So fast a quench leaves more disorder than a real glass has, and the composition may really crystallise or unmix. The cells were relaxed in r²SCAN+rVV10 at one k-point, without spin, first by VASP and then more tightly by our DFT code, which moved this cell's atoms by up to 0.08 Å. The density, the neighbours, the spectrum and HSE06's levels are our DFT code's, of the cells as it left them. The moduli, the formation energy and any dielectric constant are VASP's, of the cells as VASP had left them. A cell counts as relaxed if no force is over 0.15 eV/Å. A learned potential proposes how the ions follow a strain or a field, and directions in which it slides are pinned. That can leave one cell's modulus a fifth too high. The moduli are Voigt's averages, an upper bound. Neighbours are counted within 0.4 Å of the sum of their covalent radii but not across four-membered rings, and their means are over the atoms. The mean bond length averages each kind of bond's median. The formation energy is from the elements' crystals and molecules, whose runs had their own cutoff and k-meshes, with no correction. The electrons' responses are plain r²SCAN's. The spectrum is our DFT code's, of independent electrons on a 2×2×2 mesh, with the empty bands raised by HSE06's shift. Tauc's line is fitted where α is 100,000 to 400,000 per cm. The index is at 1550 nm, from that spectrum alone. The index leaves out the defects' absorption, below the Tauc gap or under 0.25 eV in r²SCAN. A nearly gapless cell's index can be a fifth from the others'. In plain r²SCAN this cell's gap is 0.52 eV at Γ, but 0.39 eV on the spectrum's mesh, so a gap at Γ overstates its band gap.", "check_against_measurements": {"summary": "Against measurements on chalcogenide films and glasses, this method's mean error, and its root-mean-square error in a change, were: density 3% low and 4% (32 cases, and 1 with no value); Young's modulus 14% low and 20% (32 cases); index 7% high and 11% (18 cases); dielectric constant κ 4% high and 24% (8 cases, and 2 with no value); Tauc gap 22% low and 29% (27 cases). Over amorphous materials of all sorts, they were 1% high and 2% for 50 bond lengths, and 1% high and 13% for 53 coordination numbers. Between like materials the Tauc gap did no better than predicting no change. There were too few cases to judge dielectric constant κ. No formation energy or thermal conductivity was compared. The check didn't have our DFT code's relaxation, spectra and levels, so the errors with those are untested.", "properties": {"density": {"bar": "met", "least_change_taken_as_resolved": "10%"}, "Young's modulus": {"bar": "missed, with an error in a change of 20%, against a bar of 13% and 44% for predicting no change", "least_change_taken_as_resolved": "22%"}, "refractive index": {"bar": "missed, with an error in a change of 11%, against a bar of 3.5% and 22% for predicting no change", "least_change_taken_as_resolved": "13%"}, "mean bond length": {"bar": "missed, with an error in a change of 2.7% among films, against a bar of 2% and 22% for predicting no change", "least_change_taken_as_resolved": "4%"}, "mean coordination number": {"bar": "missed, with an error in a change of 13% (15% among films), against a bar of 10% and 69% for predicting no change", "least_change_taken_as_resolved": "17%"}}, "failed": {"Tauc gap, between like materials": "an error in a change of 29%, against a bar of 9% and 24% for predicting no change"}}, "atoms_in_the_cell": {"Sb": 46, "Te": 54}, "density_g_per_cm3": 5.936, "youngs_modulus_gpa": null, "mean_coordination": 2.6, "mean_bond_length_angstrom": 2.889, "formation_energy_ev_per_atom": 0.014, "refractive_index": 5.295, "tauc_gap_ev": 0.592, "bulk_modulus_gpa": null, "shear_modulus_gpa": null, "hse06_gap_between_levels_at_gamma_ev": 0.768, "failures": ["It gave no response to a field. As VASP had left it, its ε∞ was very uneven or far too large, as a level in the gap can make it, and is left out."], "structure_from_the_learned_potential": {"cubic_cell_side_angstrom": 14.966, "positions_angstrom": {"Sb": [[7.037, 14.749, 10.604], [8.703, 11.216, 3.608], [6.238, 11.981, 0.215], [10.118, 12.338, 10.149], [10.945, 3.742, 4.683], [8.258, 0.664, 3.648], [0.205, 9.704, 14.113], [1.973, 7.486, 6.473], [9.977, 8.31, 6.682], [11.548, 14.947, 2.491], [1.896, 4.016, 8.649], [4.711, 5.66, 14.945], [7.227, 10.7, 12.598], [12.475, 11.416, 5.62], [10.429, 3.739, 8.818], [3.343, 4.062, 3.712], [12.1, 6.688, 14.655], [8.618, 1.848, 11.902], [13.094, 2.722, 13.296], [0.781, 5.472, 13.157], [12.98, 6.777, 7.801], [8.17, 6.449, 12.29], [3.735, 14.585, 2.078], [14.83, 13.599, 0.116], [9.844, 7.505, 10.099], [4.993, 9.457, 0.793], [5.931, 7.84, 6.155], [6.948, 3.571, 6.463], [2.891, 13.432, 9.146], [4.226, 9.044, 9.902], [14.435, 3.018, 9.93], [0.223, 0.422, 8.714], [3.399, 2.142, 10.327], [1.604, 7.768, 2.532], [11.215, 9.207, 4.217], [7.903, 5.42, 2.213], [3.755, 13.269, 14.488], [5.32, 1.785, 0.763], [3.677, 14.474, 6.5], [11.873, 10.799, 1.328], [14.475, 11.084, 10.264], [13.297, 7.307, 4.863], [11.935, 5.52, 10.664], [0.031, 0.001, 4.778], [6.041, 12.522, 3.384], [1.286, 14.026, 12.447]], "Te": [[12.898, 11.609, 13.74], [5.022, 0.743, 13.126], [13.259, 3.935, 7.291], [5.562, 8.286, 12.494], [11.043, 1.495, 10.415], [13.897, 4.56, 0.424], [7.197, 4.169, 14.601], [10.652, 6.3, 2.203], [11.824, 10.091, 8.097], [7.685, 0.111, 0.828], [13.951, 7.487, 12.192], [6.143, 13.017, 6.2], [11.164, 9.425, 11.722], [8.675, 14.082, 8.421], [2.024, 12.806, 4.867], [0.971, 11.736, 7.951], [8.183, 10.255, 9.795], [4.519, 4.318, 11.83], [13.92, 8.326, 1.654], [7.575, 8.428, 1.453], [1.795, 10.89, 11.914], [5.35, 11.727, 9.929], [9.654, 1.825, 6.304], [1.605, 1.963, 6.198], [9.579, 12.424, 1.076], [10.527, 4.782, 13.069], [13.123, 2.147, 3.524], [13.806, 13.841, 10.935], [3.746, 9.65, 6.94], [10.172, 13.063, 5.237], [2.244, 7.462, 14.558], [4.314, 5.059, 6.405], [13.073, 14.77, 7.024], [5.855, 2.034, 4.296], [1.208, 0.816, 1.733], [6.245, 7.29, 8.924], [9.33, 8.944, 13.954], [9.003, 13.391, 12.549], [0.848, 1.973, 12.61], [1.706, 11.433, 1.039], [9.545, 2.864, 2.349], [0.468, 7.769, 8.903], [7.779, 4.1, 10.286], [13.456, 12.777, 2.823], [12.167, 0.362, 14.587], [8.402, 5.809, 5.308], [0.277, 9.34, 5.078], [4.79, 6.31, 2.824], [4.572, 10.136, 3.522], [5.477, 1.412, 8.56], [7.806, 10.146, 6.464], [0.789, 5.326, 3.742], [2.871, 3.622, 0.598], [2.629, 6.041, 10.658]]}}, "structure_relaxed_by_dft": {"cubic_cell_side_angstrom": 15.174, "positions_angstrom": {"Sb": [[6.965, 14.921, 10.645], [8.808, 11.505, 3.669], [6.3, 11.993, 0.027], [10.135, 12.527, 10.217], [11.126, 3.974, 4.914], [8.119, 0.763, 4.394], [0.216, 9.996, 14.306], [1.938, 7.625, 6.441], [10.244, 8.593, 6.951], [11.724, 0.238, 2.516], [2.03, 3.958, 8.937], [4.918, 5.797, 15.082], [7.299, 10.492, 12.854], [12.584, 11.621, 5.649], [10.539, 3.571, 9.194], [3.049, 3.83, 2.989], [12.176, 6.674, 14.905], [8.84, 1.262, 12.271], [13.146, 2.702, 13.377], [0.783, 5.458, 13.285], [13.226, 6.829, 7.825], [8.386, 6.356, 12.197], [3.727, 14.688, 1.851], [15.058, 13.856, 0.051], [10.229, 7.627, 10.254], [4.898, 9.599, 0.848], [5.977, 7.87, 6.36], [6.947, 4.009, 6.788], [2.926, 13.55, 9.182], [4.176, 9.277, 9.971], [14.58, 3.079, 9.792], [0.297, 0.461, 8.788], [3.504, 2.179, 10.75], [1.539, 7.731, 2.348], [11.256, 9.355, 4.326], [8.007, 5.418, 2.296], [4.072, 13.627, 14.333], [5.536, 1.746, 1.115], [3.787, 14.727, 6.58], [12.297, 11.154, 1.61], [14.77, 11.202, 10.349], [13.443, 7.513, 4.877], [12.337, 5.674, 10.946], [0.194, 0.081, 4.906], [6.071, 12.609, 3.221], [1.27, 14.197, 12.606]], "Te": [[13.054, 11.807, 14.068], [5.608, 0.813, 13.62], [13.868, 4.201, 7.104], [5.499, 8.387, 12.567], [11.216, 1.264, 10.675], [14.022, 4.554, 0.291], [7.486, 4.322, 14.861], [10.721, 6.304, 2.219], [12.0, 10.516, 8.225], [7.681, 15.088, 1.697], [14.065, 7.45, 12.377], [6.283, 13.316, 5.943], [11.209, 9.517, 12.067], [8.674, 14.318, 8.529], [2.126, 13.125, 4.92], [1.054, 11.794, 8.032], [8.242, 10.339, 9.849], [4.713, 4.485, 11.897], [14.08, 8.387, 1.538], [7.454, 8.45, 1.486], [1.824, 11.148, 12.084], [5.286, 11.909, 9.798], [9.939, 2.132, 6.785], [1.699, 2.004, 6.362], [9.806, 12.327, 1.171], [10.618, 4.783, 13.159], [13.243, 2.275, 3.718], [14.073, 13.952, 10.992], [3.768, 9.701, 6.95], [10.315, 13.38, 5.256], [2.253, 7.483, 14.666], [4.404, 5.369, 6.354], [13.417, 14.878, 7.05], [5.852, 2.364, 4.731], [1.3, 0.88, 1.526], [6.254, 7.519, 9.16], [9.3, 8.894, 14.245], [9.127, 13.606, 12.764], [0.638, 1.93, 12.615], [1.688, 11.659, 0.931], [9.508, 2.814, 2.846], [0.504, 7.8, 8.905], [7.98, 4.092, 10.279], [13.689, 13.305, 2.938], [12.262, 0.417, 14.797], [8.596, 5.975, 5.538], [0.272, 9.467, 5.044], [4.717, 6.094, 2.784], [4.456, 10.257, 3.501], [5.455, 1.497, 8.821], [8.079, 10.399, 6.967], [0.684, 5.28, 3.508], [3.047, 3.657, 0.116], [2.635, 6.105, 10.806]]}}, "structure_as_vasp_had_left_it": {"cubic_cell_side_angstrom": 15.171, "positions_angstrom": {"Sb": [[6.972, 14.906, 10.641], [8.809, 11.513, 3.68], [6.291, 11.996, 0.035], [10.146, 12.509, 10.22], [11.113, 3.985, 4.901], [8.111, 0.751, 4.399], [0.232, 9.985, 14.297], [1.949, 7.622, 6.432], [10.25, 8.571, 6.965], [11.704, 0.225, 2.524], [2.021, 3.95, 8.914], [4.9, 5.796, 15.069], [7.292, 10.501, 12.844], [12.594, 11.625, 5.643], [10.519, 3.58, 9.207], [3.047, 3.813, 3.002], [12.174, 6.665, 14.875], [8.825, 1.261, 12.289], [13.145, 2.698, 13.36], [0.784, 5.452, 13.273], [13.223, 6.828, 7.806], [8.37, 6.372, 12.235], [3.734, 14.712, 1.878], [15.042, 13.855, 0.062], [10.188, 7.654, 10.244], [4.904, 9.581, 0.86], [5.985, 7.878, 6.344], [6.954, 4.002, 6.793], [2.915, 13.563, 9.202], [4.175, 9.255, 9.969], [14.563, 3.077, 9.789], [0.273, 0.438, 8.799], [3.499, 2.166, 10.735], [1.557, 7.736, 2.368], [11.241, 9.363, 4.318], [7.999, 5.441, 2.285], [4.034, 13.611, 14.357], [5.542, 1.763, 1.093], [3.785, 14.74, 6.591], [12.297, 11.12, 1.627], [14.757, 11.182, 10.344], [13.447, 7.523, 4.839], [12.333, 5.704, 10.875], [0.187, 0.082, 4.898], [6.066, 12.617, 3.222], [1.264, 14.186, 12.603]], "Te": [[13.072, 11.816, 14.068], [5.592, 0.8, 13.598], [13.858, 4.19, 7.095], [5.529, 8.35, 12.568], [11.207, 1.267, 10.683], [14.024, 4.549, 0.288], [7.499, 4.35, 14.831], [10.732, 6.285, 2.21], [11.996, 10.525, 8.23], [7.681, 15.082, 1.686], [14.065, 7.458, 12.366], [6.285, 13.307, 5.956], [11.218, 9.535, 12.051], [8.697, 14.318, 8.524], [2.129, 13.121, 4.923], [1.049, 11.803, 8.028], [8.223, 10.337, 9.846], [4.704, 4.475, 11.896], [14.089, 8.379, 1.537], [7.481, 8.454, 1.492], [1.832, 11.125, 12.069], [5.278, 11.909, 9.847], [9.908, 2.146, 6.782], [1.707, 2.005, 6.352], [9.809, 12.314, 1.168], [10.641, 4.78, 13.123], [13.234, 2.267, 3.723], [14.052, 13.943, 10.989], [3.773, 9.712, 6.962], [10.326, 13.407, 5.246], [2.255, 7.479, 14.668], [4.399, 5.374, 6.352], [13.386, 14.876, 7.048], [5.84, 2.361, 4.733], [1.291, 0.901, 1.587], [6.268, 7.509, 9.149], [9.323, 8.901, 14.233], [9.117, 13.593, 12.774], [0.657, 1.924, 12.611], [1.712, 11.65, 0.93], [9.496, 2.804, 2.839], [0.509, 7.801, 8.902], [7.955, 4.096, 10.299], [13.69, 13.284, 2.942], [12.284, 0.4, 14.792], [8.591, 5.989, 5.527], [0.279, 9.486, 5.039], [4.713, 6.093, 2.786], [4.469, 10.244, 3.518], [5.47, 1.498, 8.808], [8.084, 10.394, 6.952], [0.683, 5.279, 3.527], [3.035, 3.644, 0.121], [2.629, 6.104, 10.79]]}}, "notes_on_the_results": {"why_null": "Values of youngs_modulus_gpa, bulk_modulus_gpa and shear_modulus_gpa that aren't known to be sound are left out."}, "run_times": ["melt and quench on a learned NEP in LAMMPS, and an anneal on PET-MAD-S 1.6, 6 runs (100 atoms): 1,187 to 1,518 s each on 4 vCPUs (AMD EPYC).", "r²SCAN+rVV10 relaxation in our DFT code, 6 runs (100 atoms): 64 to 255 s each on 8 vCPUs (AMD EPYC).", "r²SCAN optical spectrum and HSE06 levels in our DFT code, 6 runs (100 atoms): 132 to 226 s each on 16 vCPUs (AMD EPYC)."]}